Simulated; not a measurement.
{"material": "V₃Rh on CdSe(10-10)", "family": "metallic compounds on III–V and II–VI semiconductors", "design": {"semiconductor": "CdSe", "face": "(10-10)", "contact": "V3Rh"}, "name": "V₃Rh on CdSe(10-10)", "semiconductor": "CdSe", "semiconductor_face": "(10-10)", "contact": "V3Rh", "contact_structure": "relaxed from COD 1538188", "contact_space_group": "Pm-3n", "spin": "none, so any magnetic order is left out", "terminating_element": null, "segregated_element": null, "method": "Periodic cells of alternating semiconductor and contact, each with two interfaces and its own orientation of the contact, which takes the strain. The learned potential PET-MAD chose each cell's endings and arrangement. Our DFT code then relaxed all but the semiconductor's middle in r²SCAN (PAW, 480 eV). A barrier joins r²SCAN's Fermi level to the bulk's HSE06 band edges through the electrostatic potential in that middle, with spin–orbit coupling in the valence edge. It and the interface energy are means of the cell's two interfaces. The interface energy is against the bulk semiconductor and the strained contact, whose strain energy is the learned potential's, at the chemical potentials given, which are in the middle of any range that is left free, and against the pure element for any added atoms. That with no reservoir has each cell at the potentials that favour it least, of those that the two crystals allow. A relaxation has settled once its forces are under 0.12 eV/Å and the next step promises under 0.03 eV, or once they are under 0.35 eV/Å and two steps have gained under 0.03 eV.", "check_against_measurements": {"summary": "This method failed its comparison with measurements on such contacts. Against 47 published barriers of cleanly laid contacts on III–V crystals, nearly all pure metals and two on an antimony-covered face, it was 0.30 eV off (root mean square), and 0.19 eV too low on average. The difference between two contacts on one crystal was 0.22 eV off, which is worse than the 0.17 eV of predicting none, though the difference between two semiconductors under one metal did beat that. These compounds, the ordered alloys and interface energies are unchecked. So these values are this method's, and aren't known to be a real contact's.", "properties": {}}, "notes": ["with one cell, the barrier is that of the arrangement found, and another search could give a different one", "every interface is clean and at 0 K; the search lets the outer 3 to 4 Å of each crystal mix, which for a reactive metal can take up most or all of the contact, as that may be only 11 Å thick", "the search is short and can miss the lowest arrangement, and the barriers have no image lowering or band bending", "the k-mesh is shifted to leave out the zone's centre, so states at a band's very edge aren't sampled; a negative barrier means that the Fermi level lies in the band, and its size is rough", "VASP supplied the band edges' small steps from the k-mesh to the true extrema, and the spin–orbit shift", "the comparison with measurements above has no II–VI crystal; in a separate one, electron barriers on ZnS, ZnTe and CdTe were nearly 0.4 eV too low"], "caution": "Some of these results are doubtful; see the notes after them.", "electron_barrier_eV": -0.37, "hole_barrier_eV": 1.79, "hse06_band_gap_eV": 1.41, "interface_energy_J_per_m2": 1.03, "interface_energy_with_no_reservoir_J_per_m2": 1.56, "values_are": "means over the cells", "cells_without_a_result": 0, "barrier_standard_error_eV": 0.14, "barrier_standard_error_is": "from the 0.14 eV by which such a contact's cells usually scatter", "chemical_potentials_against_the_elements_eV": {"Cd": -0.76, "Se": -0.76, "V": -0.24, "Rh": -0.73}, "cells": [{"contact_face": "(100)", "contact_strains_percent": [5.6, -2.9], "area_angstrom2": 92.4, "formula": "Cd36Rh25Se43V72", "electron_barrier_eV": -0.37, "hole_barrier_eV": 1.79, "interface_energy_J_per_m2": 1.03, "depth_of_the_deepest_atom_whose_bonding_differs_from_the_bulks_angstrom": 5.2, "k_mesh": [4, 2, 1], "largest_force_eV_per_angstrom": 0.04, "relaxation_settled": true, "thickest_mixed_layer_angstrom": 0.3, "contact_atoms": 97, "contact_atoms_over_3.6_angstrom_from_the_semiconductors": 64, "structure_from_the_learned_potential": {"lattice_angstrom": [[0.0, 7.089, 0.0], [-13.038, 0.0, 0.0], [1.393, -1.025, 38.469]], "species": ["V", "V", "V", "V", "V", "V", "V", "V", "V", "Rh", "V", "Rh", "V", "Rh", "V", "Rh", "V", "V", "V", "V", "Se", "Se", "Se", "Se", "Rh", "Se", "Se", "Cd", "Cd", "Cd", "Se", "Se", "Cd", "Cd", "Cd", "Se", "Cd", "Se", "Cd", "Se", "Cd", "Se", "Cd", "Se", "Cd", "Se", "Cd", "Se", "Cd", "Se", "Cd", "Se", "Cd", "Se", "Cd", "Se", "Cd", "Se", "Cd", "Se", "Cd", "Se", "Cd", "Se", "Cd", "Se", "Cd", "Se", "Cd", "Se", "Cd", "Se", "Cd", "Se", "Cd", "Se", "Cd", "Se", "Cd", "Se", "Cd", "Se", "Cd", "Se", "Cd", "Cd", "Se", "Se", "Se", "Cd", "Cd", "Cd", "Se", "Se", "Se", "Se", "Cd", "Se", "Se", "Se", "Rh", "V", "V", "Rh", "V", "V", "V", "Rh", "V", "V", "V", "Rh", "V", "V", "V", "V", "V", "V", "V", "V", "V", "V", "Rh", "Rh", "V", "Rh", "Rh", "V", "V", "V", "V", "V", "Rh", "Rh", "Rh", "Rh", "V", "V", "V", "V", "V", "V", "V", "V", "V", "V", "V", "V", "V", "V", "V", "V", "V", "V", "V", "V", "Rh", "Rh", "Rh", "Rh", "V", "V", "V", "V", "Rh", "Rh", "Rh", "Rh", "V", "V", "V", "V", "V", "V", "V", "V"], "cartesian_positions_angstrom": [[-10.083, 2.48, -14.564], [-6.795, 6.014, -14.552], [-3.541, 2.46, -14.553], [-0.292, 6.02, -14.536], [-12.542, 3.367, -13.54], [-4.332, 5.157, -13.565], [-5.964, 3.371, -13.502], [-9.208, 6.937, -13.471], [-2.707, 6.896, -13.461], [-8.412, 4.168, -13.452], [-1.14, 1.594, -13.444], [-11.719, 0.714, -13.394], [-10.889, 5.15, -13.396], [-1.928, 4.248, -13.433], [-7.65, 1.595, -13.376], [-5.182, 0.708, -13.387], [-10.204, 2.591, -12.3], [-3.608, 2.39, -12.318], [-0.254, 6.096, -12.282], [-6.731, 5.932, -12.264], [-9.006, 5.5, -11.359], [-11.966, 4.182, -11.287], [-4.905, 4.35, -11.329], [-1.976, 0.642, -11.17], [-8.568, 0.859, -11.037], [-11.196, 0.736, -10.882], [-5.97, 0.743, -10.907], [-1.805, 4.004, -10.782], [-7.341, 3.266, -10.733], [-9.849, 2.779, -9.473], [-6.536, 4.274, -8.266], [-2.161, 4.379, -8.228], [-10.868, -0.148, -8.21], [-6.512, 6.921, -8.236], [-2.182, 7.043, -8.266], [-10.823, 4.369, -7.738], [-8.465, 3.457, -6.727], [-8.667, 0.796, -6.98], [-4.356, 3.504, -6.905], [-4.348, 0.818, -7.002], [-13.141, 3.451, -6.832], [-13.049, 0.804, -6.996], [-4.346, 7.088, -4.391], [-4.346, 4.424, -4.391], [-13.038, 7.088, -4.391], [-13.038, 4.424, -4.391], [-8.692, 7.088, -4.391], [-8.692, 4.424, -4.391], [-6.519, 3.544, -3.136], [-6.519, 0.879, -3.136], [-2.173, 3.544, -3.136], [-2.173, 0.879, -3.136], [-10.865, 3.544, -3.136], [-10.865, 0.879, -3.136], [-2.173, 7.088, -0.627], [-2.173, 4.424, -0.627], [-10.865, 7.088, -0.627], [-10.865, 4.424, -0.627], [-6.519, 7.088, -0.627], [-6.519, 4.424, -0.627], [-4.346, 3.544, 0.627], [-4.346, 0.879, 0.627], [-13.038, 3.544, 0.627], [-13.038, 0.879, 0.627], [-8.692, 3.544, 0.627], [-8.692, 0.879, 0.627], [-13.038, 7.088, 3.136], [-13.038, 4.424, 3.136], [-8.692, 7.088, 3.136], [-8.692, 4.424, 3.136], [-4.346, 7.088, 3.136], [-4.346, 4.424, 3.136], [-2.173, 3.544, 4.391], [-2.173, 0.879, 4.391], [-10.865, 3.544, 4.391], [-10.865, 0.879, 4.391], [-6.519, 3.544, 4.391], [-6.519, 0.879, 4.391], [-10.622, 7.128, 6.896], [-10.868, 4.427, 6.93], [-6.581, 7.127, 6.925], [-6.492, 4.418, 6.901], [-2.176, 6.93, 6.78], [-2.368, 4.297, 6.998], [-8.656, 3.215, 7.659], [-0.073, 3.299, 7.619], [-4.262, 0.868, 8.055], [0.026, 0.721, 8.008], [-8.64, 0.779, 8.4], [-4.611, 3.498, 8.68], [-4.15, 6.07, 9.884], [-0.217, 0.439, 10.557], [-1.774, 5.424, 11.204], [-11.612, 2.45, 11.247], [-8.047, 5.377, 11.277], [-5.666, 0.848, 11.318], [-5.485, 4.182, 11.413], [-11.37, 5.758, 11.958], [-2.255, 1.962, 12.071], [-8.511, 1.964, 12.062], [-6.83, 6.597, 13.116], [-11.055, 0.763, 13.25], [-12.906, 2.262, 13.29], [-0.433, 6.6, 13.28], [-1.451, 4.063, 13.317], [-4.335, 0.679, 13.333], [-7.863, 4.031, 13.322], [-10.327, 3.237, 13.316], [-2.954, 5.889, 13.38], [-9.349, 5.911, 13.355], [-6.276, 2.191, 13.392], [-3.883, 3.339, 13.486], [-5.458, 5.053, 14.367], [-11.934, 4.931, 14.366], [-8.619, 1.325, 14.426], [-2.108, 1.353, 14.492], [-12.748, 0.567, 15.559], [-6.235, 0.579, 15.585], [-11.101, 2.316, 15.591], [-7.847, 5.872, 15.596], [-9.486, 4.129, 15.62], [-1.328, 5.852, 15.628], [-0.52, 3.226, 15.65], [-10.33, 6.757, 15.634], [-4.58, 2.298, 15.679], [-7.04, 3.224, 15.667], [-3.8, 6.742, 15.692], [-2.959, 4.123, 15.693], [-5.426, 4.992, 16.809], [-2.136, 1.427, 16.848], [-11.92, 4.989, 16.774], [-8.664, 1.436, 16.81], [-3.784, 3.217, 18.006], [-0.508, 6.762, 17.966], [-10.3, 3.218, 17.968], [-7.042, 6.757, 17.968], [-2.967, 5.866, 18.012], [-12.736, 2.323, 17.965], [-9.486, 5.873, 17.977], [-6.236, 2.317, 17.995], [-4.601, 0.56, 18.002], [-1.323, 4.116, 18.0], [-11.114, 0.566, 17.972], [-7.86, 4.115, 17.997], [-5.414, 4.988, 19.139], [-2.145, 1.443, 19.136], [-11.921, 4.989, 19.121], [-8.672, 1.443, 19.13], [-1.318, 5.876, 20.337], [-11.104, 2.329, 20.336], [-7.852, 5.875, 20.356], [-4.595, 2.315, 20.34], [-2.964, 4.119, 20.341], [-12.74, 0.566, 20.33], [-9.482, 4.117, 20.341], [-6.231, 0.564, 20.34], [-3.783, 6.765, 20.358], [-0.515, 3.214, 20.329], [-10.298, 6.761, 20.345], [-7.046, 3.22, 20.353], [-5.412, 4.991, 21.545], [-2.145, 1.438, 21.542], [-11.926, 4.993, 21.538], [-8.673, 1.438, 21.551], [-3.782, 3.215, 22.665], [-0.515, 6.767, 22.699], [-10.289, 3.233, 22.689], [-7.028, 6.776, 22.705], [-2.972, 5.882, 22.706], [-12.755, 2.329, 22.682], [-9.499, 5.866, 22.739], [-6.227, 2.309, 22.695], [-4.59, 0.563, 22.733], [-1.316, 4.117, 22.672], [-11.112, 0.562, 22.709], [-7.848, 4.119, 22.733]]}, "structure_relaxed_in_r2scan": {"lattice_angstrom": [[0.0, 7.089, 0.0], [-13.038, 0.0, 0.0], [1.381, -1.03, 38.482]], "species": ["V", "V", "V", "V", "V", "V", "V", "V", "V", "Rh", "V", "Rh", "V", "Rh", "V", "Rh", "V", "V", "V", "V", "Se", "Se", "Se", "Se", "Rh", "Se", "Se", "Cd", "Cd", "Cd", "Se", "Se", "Cd", "Cd", "Cd", "Se", "Cd", "Se", "Cd", "Se", "Cd", "Se", "Cd", "Se", "Cd", "Se", "Cd", "Se", "Cd", "Se", "Cd", "Se", "Cd", "Se", "Cd", "Se", "Cd", "Se", "Cd", "Se", "Cd", "Se", "Cd", "Se", "Cd", "Se", "Cd", "Se", "Cd", "Se", "Cd", "Se", "Cd", "Se", "Cd", "Se", "Cd", "Se", "Cd", "Se", "Cd", "Se", "Cd", "Se", "Cd", "Cd", "Se", "Se", "Se", "Cd", "Cd", "Cd", "Se", "Se", "Se", "Se", "Cd", "Se", "Se", "Se", "Rh", "V", "V", "Rh", "V", "V", "V", "Rh", "V", "V", "V", "Rh", "V", "V", "V", "V", "V", "V", "V", "V", "V", "V", "Rh", "Rh", "V", "Rh", "Rh", "V", "V", "V", "V", "V", "Rh", "Rh", "Rh", "Rh", "V", "V", "V", "V", "V", "V", "V", "V", "V", "V", "V", "V", "V", "V", "V", "V", "V", "V", "V", "V", "Rh", "Rh", "Rh", "Rh", "V", "V", "V", "V", "Rh", "Rh", "Rh", "Rh", "V", "V", "V", "V", "V", "V", "V", "V"], "cartesian_positions_angstrom": [[-10.06, 2.461, -14.587], [-6.793, 6.023, -14.572], [-3.535, 2.44, -14.604], [-0.277, 6.034, -14.595], [-12.525, 3.381, -13.544], [-4.3, 5.124, -13.552], [-5.939, 3.374, -13.506], [-9.213, 6.939, -13.453], [-2.682, 6.875, -13.456], [-8.416, 4.16, -13.454], [-1.137, 1.62, -13.446], [-11.695, 0.694, -13.421], [-10.877, 5.15, -13.407], [-1.907, 4.246, -13.465], [-7.608, 1.562, -13.372], [-5.156, 0.7, -13.422], [-10.228, 2.547, -12.334], [-3.547, 2.396, -12.383], [-0.301, 6.068, -12.374], [-6.677, 5.891, -12.343], [-8.94, 5.519, -11.324], [-11.935, 4.207, -11.294], [-4.867, 4.3, -11.306], [-1.964, 0.638, -11.153], [-8.635, 0.858, -10.99], [-11.19, 0.711, -10.838], [-6.053, 0.763, -10.933], [-1.784, 3.991, -10.792], [-7.382, 3.275, -10.79], [-9.948, 2.914, -9.548], [-6.562, 4.321, -8.254], [-2.182, 4.401, -8.211], [-10.832, -0.07, -8.232], [-6.56, 6.982, -8.326], [-2.19, 7.073, -8.266], [-10.839, 4.441, -7.671], [-8.498, 3.467, -6.762], [-8.658, 0.818, -6.929], [-4.399, 3.514, -6.943], [-4.372, 0.829, -6.996], [-13.15, 3.465, -6.86], [-13.056, 0.82, -6.976], [-4.346, 7.088, -4.391], [-4.346, 4.424, -4.391], [-13.038, 7.088, -4.391], [-13.038, 4.424, -4.391], [-8.692, 7.088, -4.391], [-8.692, 4.424, -4.391], [-6.519, 3.544, -3.136], [-6.519, 0.879, -3.136], [-2.173, 3.544, -3.136], [-2.173, 0.879, -3.136], [-10.865, 3.544, -3.136], [-10.865, 0.879, -3.136], [-2.173, 7.088, -0.627], [-2.173, 4.424, -0.627], [-10.865, 7.088, -0.627], [-10.865, 4.424, -0.627], [-6.519, 7.088, -0.627], [-6.519, 4.424, -0.627], [-4.346, 3.544, 0.627], [-4.346, 0.879, 0.627], [-13.038, 3.544, 0.627], [-13.038, 0.879, 0.627], [-8.692, 3.544, 0.627], [-8.692, 0.879, 0.627], [-13.038, 7.088, 3.136], [-13.038, 4.424, 3.136], [-8.692, 7.088, 3.136], [-8.692, 4.424, 3.136], [-4.346, 7.088, 3.136], [-4.346, 4.424, 3.136], [-2.173, 3.544, 4.391], [-2.173, 0.879, 4.391], [-10.865, 3.544, 4.391], [-10.865, 0.879, 4.391], [-6.519, 3.544, 4.391], [-6.519, 0.879, 4.391], [-10.64, 7.138, 6.919], [-10.852, 4.439, 6.921], [-6.587, 7.121, 6.943], [-6.475, 4.426, 6.888], [-2.172, 6.951, 6.812], [-2.316, 4.312, 6.976], [-8.638, 3.232, 7.664], [-0.039, 3.334, 7.73], [-4.275, 0.893, 8.022], [0.03, 0.743, 8.006], [-8.645, 0.791, 8.396], [-4.528, 3.54, 8.678], [-4.168, 6.114, 9.919], [-0.182, 0.537, 10.609], [-1.811, 5.525, 11.176], [-11.737, 2.662, 11.234], [-8.085, 5.315, 11.259], [-5.735, 0.845, 11.27], [-5.515, 4.146, 11.425], [-11.388, 5.871, 11.974], [-2.281, 2.014, 12.057], [-8.597, 1.898, 12.12], [-6.9, 6.602, 13.07], [-10.993, 0.843, 13.235], [-12.907, 2.246, 13.279], [-0.45, 6.673, 13.305], [-1.442, 4.106, 13.254], [-4.331, 0.646, 13.247], [-7.862, 4.023, 13.332], [-10.31, 3.271, 13.394], [-2.947, 5.812, 13.413], [-9.348, 5.879, 13.361], [-6.236, 2.139, 13.421], [-3.917, 3.336, 13.486], [-5.475, 5.078, 14.338], [-11.975, 4.942, 14.328], [-8.61, 1.304, 14.484], [-2.2, 1.342, 14.462], [-12.721, 0.544, 15.568], [-6.21, 0.565, 15.588], [-11.114, 2.332, 15.613], [-7.845, 5.833, 15.613], [-9.498, 4.126, 15.641], [-1.312, 5.837, 15.632], [-0.537, 3.21, 15.603], [-10.312, 6.772, 15.611], [-4.598, 2.305, 15.691], [-7.049, 3.22, 15.678], [-3.792, 6.729, 15.653], [-2.95, 4.093, 15.693], [-5.424, 4.991, 16.809], [-2.138, 1.424, 16.84], [-11.924, 4.987, 16.762], [-8.648, 1.436, 16.826], [-3.783, 3.206, 18.026], [-0.513, 6.754, 17.987], [-10.3, 3.206, 17.992], [-7.047, 6.749, 17.989], [-2.965, 5.845, 17.99], [-12.738, 2.318, 17.951], [-9.488, 5.856, 17.978], [-6.219, 2.318, 17.998], [-4.601, 0.54, 17.99], [-1.323, 4.094, 17.982], [-11.117, 0.543, 17.964], [-7.856, 4.104, 18.008], [-5.412, 4.974, 19.152], [-2.161, 1.431, 19.148], [-11.924, 4.973, 19.139], [-8.683, 1.437, 19.152], [-1.334, 5.867, 20.342], [-11.113, 2.31, 20.346], [-7.861, 5.865, 20.366], [-4.608, 2.305, 20.359], [-2.958, 4.111, 20.349], [-12.74, 0.559, 20.338], [-9.475, 4.112, 20.36], [-6.225, 0.554, 20.352], [-3.779, 6.745, 20.352], [-0.512, 3.204, 20.333], [-10.301, 6.756, 20.347], [-7.041, 3.208, 20.364], [-5.414, 4.977, 21.535], [-2.15, 1.445, 21.516], [-11.922, 4.977, 21.507], [-8.67, 1.443, 21.536], [-3.779, 3.21, 22.676], [-0.517, 6.756, 22.695], [-10.302, 3.212, 22.694], [-7.038, 6.76, 22.713], [-2.97, 5.869, 22.71], [-12.747, 2.311, 22.696], [-9.484, 5.852, 22.732], [-6.23, 2.293, 22.724], [-4.601, 0.547, 22.725], [-1.33, 4.11, 22.69], [-11.11, 0.546, 22.721], [-7.851, 4.091, 22.744]]}}], "notes_on_the_results": {"notes": ["in cell 1 the two interfaces together are rich in the semiconductor's anions, as the search could choose among a face's endings and add atoms; a real contact with fewer to draw on could have another barrier", "at electron barriers under 0.16 eV the Fermi level is inside r²SCAN's own conduction band, whose electrons may hold the barrier up", "the search could add or remove atoms at the chemical potentials given, as if from a reservoir, and the interface energy includes what that gained; had the two crystals been their only source, with pure elements left over, the same cells would give 1.56 J/m², or less if those elements reacted in turn", "the calculated gap is 0.2 to 0.4 eV narrower than the measured one"]}, "run_times": ["structure search with the learned potential PET-MAD (176 atoms): 1,599 s on 16 vCPUs (AMD EPYC).", "r²SCAN relaxation in our DFT code (176 atoms): 740 s on 16 vCPUs (AMD EPYC).", "r²SCAN single point in our DFT code (176 atoms): 781 s on 60 vCPUs (Intel Xeon)."]}